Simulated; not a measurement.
{"formula": "ZrW2Fe9", "space_group": "R-3m", "property": "relaxed structure and formation energy", "method": {"name": "r²SCAN", "program": "dft", "known_error": "On magnetic metals in our tests, it missed measured formation enthalpies by 0.08 eV per atom and volumes by 2% on average. Its competing phases and elements may have used any of our builds. Put on one zero, their energies agreed within 0.13 meV per atom in nine of ten, but about one magnetic run in fifty ended in another state."}, "notes": ["A learned potential took the relaxation's first steps, and DFT finished it. No distortion of lower symmetry was looked for, except any that an order of spins or orbitals brings, so the crystal may be unstable against one.", "The values with spin–orbit coupling rest on a further run, with no atom moved and the spins started along c. All the others leave it out.", "The hull is built from a list of measured and predicted phases of these elements, in the same method. Most of those were relaxed by a learned potential and then loosely by DFT, which in a few left the potential's cell as it was.", "In our tests the cohesive energies of 22 transition metals missed by 0.4 eV per atom on average, and a compound carries its elements' errors in proportion.", "The states at the Fermi level are averaged over about 0.1 eV.", "A label such as Fe1 counts that element's sites, in the structure's order.", "The formation energy is relative to ω-Zr (lower in r²SCAN than its usual form), bcc W and ferromagnetic bcc Fe.", "Our list of phases has no other structure of this formula, so none was compared.", "r²SCAN puts the magnetic metals Cr, Fe and Co too low in energy beside many of their compounds, so one that has been made can seem unstable, most of all where that element is among its competing phases. In our tests, the formation energies of CoSb, Co₂P, Zr₂Co, HfCo₂, FeGe, FeSi and Cr₃Si lay about 0.1 to 0.2 eV per atom above measured ones, but those of Pt's alloys with Cr or Fe (CrPt₃, FePt, FePt₃ and Fe₃Pt) lay about as far below.", "r²SCAN can give a metal moments that are too large, or that the real one lacks, and can choose the wrong order."], "structure": {"cell": {"a": 4.823, "c": 23.607}, "sites": [["Zr", "3a", 0, 0, 0], ["W", "6c", 0, 0, 0.148], ["Fe", "3b", 0, 0, 0.5], ["Fe", "6c", 0, 0, 0.3331], ["Fe", "18h", 0.1654, 0.8346, 0.2479]], "relaxed_in": "r²SCAN", "before_relaxation": {"source": "a calculated one from the Alexandria database", "space_group": "R-3m", "cell": {"a": 4.758, "c": 23.338}, "sites": [["Zr", "3a", 0, 0, 0], ["W", "6c", 0, 0, 0.143], ["Fe", "3b", 0, 0, 0.5], ["Fe", "6c", 0, 0, 0.3338], ["Fe", "18h", 0.1638, 0.8362, 0.2465]]}}, "values": {"formation_energy_eV_per_atom": 0.075, "energy_above_hull_meV_per_atom": 131, "cohesive_energy_eV_per_atom": 5.23, "band_gap_eV": 0.0, "states_at_fermi_level_per_eV_per_atom": 0.56, "unenhanced_sommerfeld_coefficient_mJ_per_K2_per_mol_of_atoms": 1.33, "density_g_per_cm3": 10.07, "volume_Å3_per_atom": 13.21, "magnetic_order": "ferromagnetic", "kind_of_order_is_decided_in_this_method": true, "net_moment_μB_per_formula_unit": 20.65, "formation_energy_with_spin_orbit_eV_per_atom": 0.078, "band_gap_with_spin_orbit_eV": 0.0, "states_at_fermi_level_with_spin_orbit_per_eV_per_atom": 0.61, "dimensions_of_bonding": 3, "is_polar": false, "nearest_neighbours_Å": {"Fe–Fe": 2.38, "W–Fe": 2.73, "Zr–Fe": 2.78}, "neighbours": {"Zr": "18 Fe (6 at 2.78 and 12 at 3.14 Å) and 2 W at 3.49 Å", "W": "12 Fe (3 at 2.73, 3 at 2.82 and 6 at 2.83 Å), 3 W at 2.92 Å and 1 Zr at 3.49 Å", "Fe1": "6 Fe at 2.38 Å and 6 W at 2.82 Å [icosahedron]", "Fe2": "9 Fe (3 at 2.44, 3 at 2.46 and 3 at 2.78 Å) and 3 Zr at 2.78 Å", "Fe3": "7 Fe at 2.38 to 2.46 Å, 3 W (1 at 2.73 and 2 at 2.83 Å) and 2 Zr at 3.14 Å [icosahedron]"}, "lowest_mixture_of_other_formulas": [{"formula": "ZrFe5", "space_group": "F-43m", "share_of_atoms": 0.5, "formation_energy_eV_per_atom": -0.113, "structure_is_by_analogy": true}, {"formula": "Fe", "share_of_atoms": 0.333}, {"formula": "W", "share_of_atoms": 0.167}], "energy_above_that_mixture_meV_per_atom": 131}, "run_times": {"relaxation_and_ground_state": ["The learned potential PET-OMat, first guess at the structure, which DFT may not use (12 atoms): 7 s on 4 vCPUs (AMD EPYC).", "r²SCAN single point, 2 runs (12 atoms, spin-polarised): 16 s (64 k-points) and 35 s (256 k-points, light settings) on 4 vCPUs (AMD EPYC).", "r²SCAN single point (24 atoms, 128 k-points, spin-polarised, light settings): 19 s on 16 vCPUs (AMD EPYC).", "r²SCAN relaxation, 3 runs (spin-polarised): from 16 s (12 atoms, 256 k-points, 6 steps) to 75 s (24 atoms, 128 k-points, 6 steps) on 16 vCPUs (AMD EPYC), summing to 2.0 min.", "r²SCAN single point, 8 runs (12 atoms, 256 k-points, light settings): from 12 s to 4.4 min (both of those: spin-polarised) on 4 vCPUs (AMD EPYC), summing to 7.4 min.", "r²SCAN single point, 9 runs (spin-polarised): from 12 s (12 atoms, 256 k-points, light settings) to 35 s (24 atoms, 392 k-points) on 16 vCPUs (AMD EPYC), summing to 3.2 min.", "r²SCAN single point with band energies (12 atoms, 784 k-points, bands at 154 k-points, spin-polarised): 33 s on 16 vCPUs (AMD EPYC).", "r²SCAN single point with density of states (12 atoms, 108 k-points, 864-point k-mesh for the density of states, spin-polarised): 13 s on 16 vCPUs (AMD EPYC).", "r²SCAN+SOC single point with density of states (12 atoms, 108 k-points, 864-point k-mesh for the density of states): 40 s on 16 vCPUs (AMD EPYC).", "Together these used 2.4 vCPU-hours."]}}